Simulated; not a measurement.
{"subject": "a clean grain boundary", "material": "Ir (fcc)", "boundary": "Σ75 (7-51)[11-2] symmetric tilt boundary", "method": "Plane-wave PAW DFT in our DFT code, at 0 K, without vibrations or spin–orbit coupling. The cell is a periodic bicrystal of 54 atoms, with two equivalent boundaries about 12 Å apart. r²SCAN relaxed its atoms (to 0.01 eV/Å, from a shaken start in place of the program's test for saddles) and its third vector, with the other two held at r²SCAN's bulk lattice. The boundary's energy is the bicrystal's excess over the perfect crystal, on the same k-points in the plane. The work of separation is the energy to part one boundary into two faces in the same repeat, so it has no plastic work and no larger reconstruction. The faces are as the cut leaves them, and may keep part of the boundary. r²SCAN relaxed the faces on a coarser mesh, and their energy is on the bicrystal's. The values in PBEsol and RPBE are single points on r²SCAN's structures, scaled evenly to each method's own bulk volume. The bicrystal's mesh has 110 k-points, a Gaussian smearing of 0.15 eV is extrapolated to none, and the smooth cutoff's middle is 570 eV in r²SCAN, 450 eV in PBEsol and 450 eV in RPBE. The search for lower electronic states was on for these energies.", "search": "Potentials only proposed the structures. 1,181 trials, many with annealing, varied the grains' slide and the boundary's number of atoms, in repeats of up to 2 coincidence cells. Most ran on the learned potential NEP89, and the learned potential PET-MAD ranked the best. The first two searches, which were independent, ended on the same energy. r²SCAN relaxed 5 candidates, and this is the lowest that ended soundly, or the simplest within 0.003 J/m² plus 0.7% of it. The cut is the weakest that the potential found among 42 flat and wavy ones.", "lab_check": "This sort missed its lab check, of clean boundaries in metals. The median of three of our higher-energy boundaries stood for a polycrystal. The energies were measured hot, and ours are at 0 K. Works of separation are unchecked.", "our_tests": "These are of samples from all our crystals. Of 62 boundaries searched again, about three times as long and from other seeds, 4 fell by 3 to 5% in energy and no other by over 1%. In 30, grains 1.7 times as thick changed the energy by 1.3% on average (at most 6.5%), and the excess volume by 0.03 Å (10% of its mean). Relaxing 13 again, with no symmetry and the program's own tolerances and test for saddles, left 12 within 0.5%, while one grain of the other transformed. On six, VASP's r²SCAN was within 3% of our DFT code's in the work of separation, and in the energy within 4%, or 0.003 J/m² for a twin of 0.02.", "geometry": {"relation": "The upper grain is the lower one turned by 180° about the boundary's normal.", "disorientation_deg": 23.1, "lower_grain's_directions": {"x": "[11-2]", "y": "[354]"}, "r²SCAN_lattice_constants_A": [3.845, 3.845, 3.845], "in_series": ["symmetric tilt about [11-2], at 23.1° (the tilt angle, which is 0° on (1-10))"]}, "boundary_energy_J_m2": {"r²SCAN": 1.757, "PBEsol": 1.886, "RPBE": 1.592}, "work_of_separation_J_m2": {"r²SCAN": 4.67, "PBEsol": 4.98, "RPBE": 3.8}, "agreement": "The methods agree on the sign of the boundary's energy, and span 17% of r²SCAN's value. The methods agree on the sign of the work of separation, and span 25% of r²SCAN's value.", "r²SCAN_form": {"about": "A bond joins atoms within 3.28 Å. An atom is disturbed if its nearest shells, of twelve or more atoms, lie, as a root mean square, over a tenth of the shortest bond from their places in either grain. A hole's radius is the distance from its middle to the nearest nucleus. Counts are for one boundary.", "excess_volume_A3_per_A2": 0.35, "repeat_in_coincidence_cells": 1, "repeat's_area_A2": 32.0, "the_boundary's_plane_is": "a glide plane", "disturbed_atoms_per_nm2": 31.2, "net_bonds_missing_per_nm2": 21.9, "bonds_cut_in_separation_per_nm2": 37.5, "shortest_distances_A": {"bicrystal": {"Ir–Ir": 2.5}, "bulk": {"Ir–Ir": 2.72}}, "roomiest_hole's_radius_A": {"bicrystal": 2.11, "bulk": 1.92}}, "r²SCAN_sites": {"about": "The 7 most disturbed of the boundary's unlike sites, and then the bulk's.", "columns": ["element", "height_over_the_boundary_A", "in_each_repeat", "bonds", "shortest_bond_A", "mean_bond_A", "voronoi_volume_A3", "bader_charge_e"], "rows": [["Ir", 0.61, 2, 10, 2.5, 2.65, 14.5, -0.03], ["Ir", 1.21, 2, 9, 2.63, 2.73, 17.0, 0.01], ["Ir", 0.64, 2, 12, 2.68, 2.79, 15.4, -0.01], ["Ir", 1.88, 2, 11, 2.5, 2.69, 14.4, -0.03], ["Ir", 2.55, 2, 11, 2.63, 2.72, 15.1, 0.04], ["Ir", 2.13, 2, 12, 2.6, 2.74, 14.5, -0.01], ["Ir", 3.14, 2, 12, 2.59, 2.71, 14.0, -0.02], ["Ir", "bulk", null, 12, 2.72, 2.72, 14.2, 0.0]]}, "r²SCAN_other_forms": [{"repeat_in_coincidence_cells": 1, "boundary_energy_J_m2": 1.771, "excess_volume_A3_per_A2": 0.35}, {"repeat_in_coincidence_cells": 2, "boundary_energy_J_m2": 1.935, "excess_volume_A3_per_A2": 0.36}], "r²SCAN_structure": {"about": "The relaxed bicrystal, in Cartesian Å. One boundary lies at z = 12.33, and the other at about 0.", "cell": [[4.709, 0.0, 0.0], [-2.355, 6.797, 0.0], [0.0, 0.0, 24.669]], "atoms": ["Ir 3.16 2.31 0.61", "Ir -0.05 4.60 0.64", "Ir 1.59 6.66 1.21", "Ir 0.79 2.02 1.88", "Ir 2.35 4.25 2.13", "Ir -0.78 6.40 2.55", "Ir 3.15 1.72 3.14", "Ir 0.00 3.95 3.50", "Ir 1.58 6.11 3.89", "Ir 0.79 1.46 4.47", "Ir 2.35 3.67 4.81", "Ir -0.78 5.84 5.23", "Ir 3.13 1.22 5.78", "Ir 0.00 3.40 6.17", "Ir 1.58 5.58 6.55", "Ir 0.78 0.96 7.10", "Ir 2.36 3.13 7.52", "Ir -0.79 5.33 7.86", "Ir 3.13 0.68 8.45", "Ir 0.00 2.85 8.84", "Ir 1.56 5.07 9.20", "Ir 0.78 0.40 9.78", "Ir 2.36 2.54 10.21", "Ir -0.79 4.77 10.46", "Ir 3.12 0.14 11.12", "Ir 0.05 2.19 11.69", "Ir 1.54 4.49 11.72", "Ir -0.81 4.49 12.95", "Ir 2.41 2.19 12.98", "Ir 0.77 0.14 13.55", "Ir 1.57 4.77 14.21", "Ir 0.01 2.54 14.46", "Ir 3.14 0.40 14.89", "Ir -0.79 5.07 15.47", "Ir 2.36 2.85 15.83", "Ir 0.78 0.68 16.22", "Ir 1.57 5.33 16.81", "Ir 0.00 3.13 17.15", "Ir 3.13 0.96 17.57", "Ir -0.78 5.58 18.12", "Ir 2.35 3.40 18.50", "Ir 0.78 1.22 18.88", "Ir 1.58 5.84 19.44", "Ir 0.00 3.67 19.86", "Ir 3.14 1.46 20.20", "Ir -0.78 6.11 20.78", "Ir 2.35 3.95 21.17", "Ir 0.79 1.72 21.53", "Ir 1.57 6.40 22.11", "Ir -0.01 4.25 22.54", "Ir 3.14 2.02 22.79", "Ir -0.77 6.66 23.46", "Ir 2.30 4.60 24.02", "Ir 0.81 2.31 24.06"]}, "run_times": ["search for the boundary's low forms, on the learned potential NEP89 (in LAMMPS) and the learned potential PET-MAD, 2 runs: 336 to 348 s each on 16 vCPUs (AMD EPYC).", "r²SCAN relaxation of the bulk, in our DFT code (1 atoms): 14 s on 16 vCPUs (AMD EPYC).", "r²SCAN relaxation of one form of the boundary, with single points of it and of the perfect crystal, in our DFT code, 5 runs (52 to 106 atoms): 219 to 617 s each on 16 vCPUs (AMD EPYC).", "r²SCAN single points of the bicrystal and the perfect crystal, in our DFT code, 2 runs (52 to 54 atoms): 883 to 963 s each on 16 vCPUs (AMD EPYC).", "search for the weakest cut, on the learned potential PET-MAD (54 atoms): 45 s on 16 vCPUs (AMD EPYC).", "r²SCAN relaxation and single point of the cleaved cell, in our DFT code (54 atoms): 1,577 s on 16 vCPUs (AMD EPYC).", "PBEsol relaxation of the bulk, in our DFT code (1 atoms): 16 s on 16 vCPUs (AMD EPYC).", "PBEsol single points of the bicrystal and the perfect crystal, in our DFT code (54 atoms): 182 s on 16 vCPUs (AMD EPYC).", "PBEsol single point of the cleaved cell, in our DFT code (54 atoms): 457 s on 16 vCPUs (AMD EPYC).", "RPBE relaxation of the bulk, in our DFT code (1 atoms): 12 s on 16 vCPUs (AMD EPYC).", "RPBE single points of the bicrystal and the perfect crystal, in our DFT code (54 atoms): 350 s on 16 vCPUs (AMD EPYC).", "RPBE single point of the cleaved cell, in our DFT code (54 atoms): 544 s on 16 vCPUs (AMD EPYC).", "r²SCAN single points of the bicrystal and the perfect crystal, in our DFT code (106 atoms): 1,091 s on 32 vCPUs (AMD EPYC)."]}